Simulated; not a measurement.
{"title": "On fluorinated monoclinic ZrO₂(-111), with 18.0 F per nm², AlCl(CH₃)₂ hands one CH₃ to one Zr atom that has 2 already, and leaves with one of the surface's halogen atoms", "sort": "barrier of a ligand exchange", "process": "A model of a step in thermal atomic layer etching. Materials and reagents are varied systematically, so this pair needn't be a known or workable etch.", "equation": "F* + AlCl(CH₃)₂ → CH₃* + AlFCl(CH₃)", "notation": "A star marks what is bound to the surface. Each gas is the one written molecule, though some would condense or form dimers, as those of Al and Ga do strongly.", "surface": "fluorinated monoclinic ZrO₂(-111), with 18.0 F per nm². The reacting atom is one of the top Zr atoms, chosen for its bonds to F. Before any exchange it has 5 F and 3 O as neighbours, of which 1 F is terminal. Only paths that hand the ligand to that atom were searched. It already carries 2 CH₃ in place of as many of the surface's F, in the lowest form that a search with the potential and DFT's relaxations found.", "series": [{"series": "On fluorides and fluorinated surfaces, AlCl(CH₃)₂ hands one CH₃ to a metal atom that has 2 already, and leaves with one of the surface's halogen atoms", "what_changes": "the surface", "here": "fluorinated monoclinic ZrO₂(-111), with 18.0 F per nm²"}, {"series": "On fluorinated monoclinic ZrO₂(-111), with 18.0 F per nm², AlCl(CH₃)₂ hands one CH₃ after another to one Zr atom", "what_changes": "the number that the atom has already", "here": 2}], "method": {"slab": "The slab was cut from the bulk crystal, with 3 trilayers, of which the lowest is held. Some of the top layer's O were each exchanged for two F, at places that were sought with the learned potential PET-MAD and ranked in r²SCAN+rVV10. That layer is an oxyfluoride, with about a quarter of the F below the surface. Its back has the same ending, which is held too. For this record DFT relaxed all but the 48 held atoms of the slab's 138 (Zr₃₆C₂H₆O₄₈F₄₆), in a periodic cell of 11.97 by 12.18 Å at 114° (1.33 nm²) that is 27.5 Å high.", "dft": "Plane-wave PAW DFT, with a cutoff of 570 eV (around which the plane waves fade out), the Γ point alone, Gaussian smearing of 0.02 eV and a dipole correction. Each gas is one molecule in a box, at the same cutoff. Structures were converged on r²SCAN+rVV10's own forces, to 0.03 eV/Å unless a doubt says otherwise, by our optimiser, in which a learned potential only chooses the next point. Each energy is then a single point with a search for lower electronic states, magnetic ones included. The values in HSE06-D3(BJ), rev-vdW-DF2, RPBE and ωB97M-V are such single points on r²SCAN+rVV10's structures, and not those methods' own minima or saddles. RPBE has no dispersion term, so can put a state that dispersion binds, as it does a large adsorbed molecule, far too high.", "search": "Paths were searched with the potential PET-MAD (PET-MAD-S 1.6, learned from r²SCAN without spin), with D3(BJ) added. From 32 choices of reacting atoms it relaxed 294 poses with the bonds half made, tried to climb from 47 of them to saddles, and drove the bonds from 20 other starts, and found 38 paths, repeats included. The choices were of these sorts: Al goes to a terminal F that isn't bonded to that Zr atom; Al goes to a bridging F that isn't bonded to that Zr atom; Al goes to a bridging F of the same Zr atom. 3 of the lowest paths were then tried in DFT. The record gives one that runs downhill from the gas if there is one, and otherwise the lowest, preferring those without side reactions. Each saddle has a negative curvature in DFT, and was followed down on both sides. A lower path, or another reaction altogether, may exist. Any barrier between the gas and the path's start wasn't searched for in DFT. Where a path's products lie above its saddle, it was ranked mostly by their energy in the potential. The potential also searched for deeper bound states, from about 30 starts in which the ligand had already passed. By the potential, none was deep enough for its rise to the products to exceed the path's largest.", "zero_point_terms": "They are harmonic, from the vibrations of 14 atoms at and around the reacting bonds, with all the others held.", "warnings": "The optimiser's points go through the program's interface for dynamics, which can warn of a trajectory's energy whenever the search jumps to an unrelated structure. A real change of electronic state at a given structure shows against its single point, and is then listed as a doubt."}, "known_errors": ["This sort missed our check against the temperatures at which chlorosilanes begin to exchange Cl for F on fluoride powders, which tests only an order. Over 14 cases, the path's highest point over the free reagent in r²SCAN+rVV10 put 16 of 22 like pairs (73%) in the measured order, where the mark was 75% and chance gives 50%. No other reagent or sort of surface was tested. Si(CH₃)₄, which doesn't react, lay above SiCl₄ on 5 of the 5 fluorides that have both values, where the mark was 5 of 6. No single step's measured barrier was found.", "A search with twice the effort and another seed led DFT to a highest saddle or a product over 0.1 eV lower in 8 of 28 repeated cases (by up to 1.19 eV), and to another sort of outcome in 3. On bare oxides alone, it found a lower one in 4 of 7. A finer k-mesh changed 14 cases' energies by 0.003 eV on average (0.4% of their mean size), and by at most 0.01.", "Molecules and crystals passed our check of the changes between like cases, against measured or tabulated enthalpies, which include the vibrations that these energies lack. r²SCAN+rVV10's mean errors, with their shares of the enthalpies' mean size, were 0.17 eV (5%) for 19 sublimations of halides, 0.10 eV (9%) for 13 gaseous dimers and adducts, 0.31 eV (33%) for 9 gas reactions that each exchange two to four F for Cl (half of it from InF₃ alone) and 0.33 eV (35%) for 4 reactions that form gaseous acetylacetonates. In the first two groups its values mostly lie above the enthalpies. On r²SCAN+rVV10's structures the four shares were 4, 8, 50 and 52% in HSE06-D3(BJ); 11, 10, 39 and 46% in rev-vdW-DF2; 43, 42, 41 and 53% in RPBE; 4, 5, 35 and 24% in ωB97M-V.", "Energies are electronic ones, extrapolated to no smearing, with no zero-point, thermal or entropy terms and no spin–orbit coupling. They hold for this slab and coverage, and the slab's size wasn't varied for this case."], "doubts": ["Some of these results are doubtful; see the notes after them."], "reacting_bonds": {"site_and_mechanism": "Al goes to a bridging F that isn't bonded to that Zr atom", "bonds_to_form": ["C141–Zr112", "Al139–F123"], "bonds_to_break": ["Al139–C141"]}, "outcome": "One saddle was found on the path. The step's largest rise is from the adsorbed complex to the products apart.", "values": [{"quantity": "barrier", "definition": "The energy of the saddle less that of the adsorbed complex. The path itself starts 0.81 eV above the latter, and no barrier between those two was calculated.", "eV": {"r²SCAN+rVV10": 1.56, "HSE06-D3(BJ)": 1.56, "rev-vdW-DF2": 1.35, "RPBE": 0.68, "ωB97M-V": 1.61}, "agreement": "The slab's 4 methods with dispersion span 0.26 eV, or 17% of r²SCAN+rVV10's value.", "zero_point_term_to_add_eV": {"r²SCAN+rVV10": 0.02}}, {"quantity": "saddle's energy from the gas", "definition": "The energy of the saddle less that of the reactants apart. It's negative where the saddle lies below the gas's level.", "eV": {"r²SCAN+rVV10": 0.14, "HSE06-D3(BJ)": 0.07, "rev-vdW-DF2": 0.22, "RPBE": 0.71, "ωB97M-V": 0.15}, "agreement": "The slab's 4 methods with dispersion agree on the sign, and span 0.15 eV, or 107% of r²SCAN+rVV10's value. RPBE, without dispersion, has the same sign as r²SCAN+rVV10.", "zero_point_term_to_add_eV": {"r²SCAN+rVV10": 0.07}}, {"quantity": "reverse barrier", "definition": "The energy of the saddle less that of the path's end.", "eV": {"r²SCAN+rVV10": 1.14, "HSE06-D3(BJ)": 1.17, "rev-vdW-DF2": 1.11, "RPBE": 1.35, "ωB97M-V": 1.11}, "agreement": "The slab's 4 methods with dispersion span 0.06 eV, or 5% of r²SCAN+rVV10's value.", "zero_point_term_to_add_eV": {"r²SCAN+rVV10": 0.02}}, {"quantity": "largest rise", "definition": "Each method's own largest rise from one state to a later one, between the reactants and the products, among the states that it calculated. In r²SCAN+rVV10 it's from the adsorbed complex to the products apart.", "eV": {"r²SCAN+rVV10": 2.74, "HSE06-D3(BJ)": 2.66, "rev-vdW-DF2": 2.11, "RPBE": 0.71, "ωB97M-V": 2.83}, "agreement": "The slab's 4 methods with dispersion span 0.72 eV, or 26% of r²SCAN+rVV10's value.", "zero_point_term_to_add_eV": {"r²SCAN+rVV10": -0.08}}, {"quantity": "adsorption energy", "definition": "The energy of the adsorbed complex less that of the reactants apart. It's negative where the gas binds. That state is a chemically bound adduct, with Al139–F129 formed. Only places near the reacting sites were searched.", "eV": {"r²SCAN+rVV10": -1.42, "HSE06-D3(BJ)": -1.49, "rev-vdW-DF2": -1.13, "RPBE": 0.03, "ωB97M-V": -1.46}, "agreement": "The slab's 4 methods with dispersion agree on the sign, and span 0.36 eV, or 25% of r²SCAN+rVV10's value.", "zero_point_term_to_add_eV": {"r²SCAN+rVV10": 0.05}}, {"quantity": "reaction energy", "definition": "The energy of the products apart less that of the reactants apart. It's negative where the step releases energy. The surface after was relaxed from this path's end, and may not be in its lowest form.", "eV": {"r²SCAN+rVV10": 1.31, "HSE06-D3(BJ)": 1.17, "rev-vdW-DF2": 0.98, "RPBE": 0.0, "ωB97M-V": 1.37}, "agreement": "The slab's 4 methods with dispersion agree on the sign, and span 0.39 eV, or 30% of r²SCAN+rVV10's value.", "zero_point_term_to_add_eV": {"r²SCAN+rVV10": -0.03}}, {"quantity": "reaction energy before anything leaves", "definition": "The energy of the path's end less that of the reactants apart.", "eV": {"r²SCAN+rVV10": -1.01, "HSE06-D3(BJ)": -1.1, "rev-vdW-DF2": -0.89, "RPBE": -0.64, "ωB97M-V": -0.96}, "agreement": "The slab's 4 methods with dispersion agree on the sign, and span 0.21 eV, or 21% of r²SCAN+rVV10's value. RPBE, without dispersion, has the same sign as r²SCAN+rVV10.", "zero_point_term_to_add_eV": {"r²SCAN+rVV10": 0.05}}, {"quantity": "desorption energy of what leaves", "definition": "The energy of the products apart less that of the path's end. It includes the surface's relaxation afterwards, and no barrier to it was searched for.", "eV": {"r²SCAN+rVV10": 2.32, "HSE06-D3(BJ)": 2.27, "rev-vdW-DF2": 1.87, "RPBE": 0.64, "ωB97M-V": 2.33}, "agreement": "The slab's 4 methods with dispersion agree on the sign, and span 0.46 eV, or 20% of r²SCAN+rVV10's value. RPBE, without dispersion, has the same sign as r²SCAN+rVV10.", "zero_point_term_to_add_eV": {"r²SCAN+rVV10": -0.07}}], "rate_constants": {"about": "log₁₀ of rates in s⁻¹ over one saddle at one site, by harmonic transition-state theory. Each takes its method's energies, and r²SCAN+rVV10's quantum vibrations of the atoms that the zero-point terms cover, with those under 50 cm⁻¹ raised to that. The spread is that of the methods with dispersion. It isn't the whole error, since tunnelling, other paths, anharmonic motion and the other atoms' entropy are left out. None is given where a barrier is too low for the theory, or from a molecule that the method binds by under 3kT. They haven't been checked against measurements, and aren't rates of growth or etching.", "tables": [{"of": "From the gas over the saddle. It's for a free site and an ideal gas at 1 Torr, and holds while adsorbed molecules mostly desorb again. None is given where they would mostly fill the site. The products lie above this saddle, so the whole step can be far slower.", "rates": [{"celsius": 150, "log10_per_second": {"r²SCAN+rVV10": null, "HSE06-D3(BJ)": null, "rev-vdW-DF2": -4.4, "RPBE": -10.2, "ωB97M-V": null}}, {"celsius": 250, "log10_per_second": {"r²SCAN+rVV10": -2.9, "HSE06-D3(BJ)": null, "rev-vdW-DF2": -3.7, "RPBE": -8.4, "ωB97M-V": null}}, {"celsius": 350, "log10_per_second": {"r²SCAN+rVV10": -2.5, "HSE06-D3(BJ)": -2.0, "rev-vdW-DF2": -3.2, "RPBE": -7.1, "ωB97M-V": -2.6}, "spread_in_decades": 1.2}]}, {"of": "From the adsorbed complex over the saddle. The molecule can desorb instead, so this doesn't rank gases by how readily they react. The products lie above this saddle, so the whole step can be far slower.", "rates": [{"celsius": 150, "log10_per_second": {"r²SCAN+rVV10": -6.4, "HSE06-D3(BJ)": -6.4, "rev-vdW-DF2": -4.0, "RPBE": null, "ωB97M-V": -7.0}, "spread_in_decades": 3.0}, {"celsius": 250, "log10_per_second": {"r²SCAN+rVV10": -2.9, "HSE06-D3(BJ)": -2.8, "rev-vdW-DF2": -0.9, "RPBE": null, "ωB97M-V": -3.3}, "spread_in_decades": 2.4}, {"celsius": 350, "log10_per_second": {"r²SCAN+rVV10": -0.4, "HSE06-D3(BJ)": -0.4, "rev-vdW-DF2": 1.2, "RPBE": null, "ωB97M-V": -0.8}, "spread_in_decades": 2.0}]}, {"of": "Backwards from the path's end over the saddle. The molecule can desorb instead, so this doesn't rank gases by how readily they react.", "rates": [{"celsius": 150, "log10_per_second": {"r²SCAN+rVV10": -1.3, "HSE06-D3(BJ)": -1.5, "rev-vdW-DF2": -0.8, "RPBE": -3.7, "ωB97M-V": -0.8}, "spread_in_decades": 0.7}, {"celsius": 250, "log10_per_second": {"r²SCAN+rVV10": 1.4, "HSE06-D3(BJ)": 1.2, "rev-vdW-DF2": 1.8, "RPBE": -0.5, "ωB97M-V": 1.8}, "spread_in_decades": 0.6}, {"celsius": 350, "log10_per_second": {"r²SCAN+rVV10": 3.2, "HSE06-D3(BJ)": 3.0, "rev-vdW-DF2": 3.5, "RPBE": 1.6, "ωB97M-V": 3.5}, "spread_in_decades": 0.5}]}]}, "notes": ["Where two minima follow each other on the path, the saddle between them wasn't located. They can differ in conformation or in bonding.", "The bond Al139–F123 is already made at the path's start, so the reagent is chemically bound there, and any barrier to that bond's forming is unknown."], "states": {"about": "All of these are r²SCAN+rVV10's, unless a key names another method. An atom's number is its place in the cell, and a bonded neighbour is any atom within about 1.3 times the sum of the covalent radii, which at a saddle can be a mere contact. Energies count from the surface before the step, with any arriving gas far away. An imaginary wavenumber is from DFT's curvature along a direction that the optimiser's model gave, so its size is a lower limit. Stiff vibrations are the harmonic ones above 1300 cm⁻¹, of the atoms around the reacting bonds alone. A slab's gap and edges are those of the whole thin slab at its k-points, surface states and underside included, so they aren't the material's own. Where a molecule has no bound empty level, its LUMO is a state of its box. The dipole is the whole cell's, and is positive where its positive end is on top.", "in_order": [{"state": "the surface before the step", "is": "a minimum", "bonded_neighbours_Å": {"Zr112": "O109 2.03, O88 2.23, O86 2.27, F102 2.21, F118 2.22, F117 2.37, C135 2.22, C131 2.67", "F123": "Zr103 2.02, Zr106 2.36"}, "bader_charges_e": {"Zr112": 2.56, "F123": -0.72}, "gap_eV": {"r²SCAN+rVV10": 2.69, "HSE06-D3(BJ)": 3.62}, "band_edges_from_the_vacuum_eV": {"r²SCAN+rVV10": {"highest_filled": -7.39, "lowest_empty": -4.7}, "HSE06-D3(BJ)": {"highest_filled": -8.03, "lowest_empty": -4.41}}, "dipole_e_Å": 0.2}, {"state": "the arriving gas", "is": "a molecule of AlC₂H₆Cl", "lengths_Å": {"Al139–C141": 1.94}, "bonded_neighbours_Å": {"Al139": "C145 1.94, C141 1.94, Cl140 2.11", "C141": "H142 1.09, H144 1.09, H143 1.09, Al139 1.94"}, "bader_charges_e": {"Al139": 2.36, "C141": -0.77}, "homo_lumo_gap_eV": {"r²SCAN+rVV10": 5.82, "HSE06-D3(BJ)": 6.49}}, {"state": "the adsorbed complex", "is": "a minimum off the path, the lowest that was found with the gas whole, which may lie at another site", "energy_eV": -1.42, "lengths_Å": {"Al139–C141": 1.94, "Al139–F129": 1.84, "Cl140–Zr103": 2.73}, "bonded_neighbours_Å": {"Zr103": "O109 1.95, O82 2.08, O91 2.31, F123 2.08, F115 2.09, F94 2.14, F100 2.41, Cl140 2.73", "F129": "Al139 1.84, Zr113 2.07", "Al139": "F129 1.84, C145 1.94, C141 1.94, Cl140 2.31", "Cl140": "Al139 2.31, Zr103 2.73", "C141": "H144 1.09, H143 1.09, H142 1.09, Al139 1.94"}, "bader_charges_e": {"Zr103": 2.73, "F129": -0.82, "Al139": 2.42, "Cl140": -0.76, "C141": -0.75, "sum over the atoms from the gas": 0.16}, "gap_eV": {"r²SCAN+rVV10": 2.23, "HSE06-D3(BJ)": 3.16}, "dipole_e_Å": 0.28, "other_bonds_since_the_reactants": "Zr103–Cl140 and F129–Al139 formed"}, {"state": "the path's start", "is": "a minimum", "energy_eV": -0.61, "lengths_Å": {"C141–Zr112": 4.5, "Al139–F123": 1.97, "Al139–C141": 1.95}, "other_bonds_since_the_reactants": "Zr112–H133 formed, and Zr106–F123 parted"}, {"state": "intermediate 1", "is": "a minimum", "energy_eV": -0.08, "lengths_Å": {"C141–Zr112": 2.44, "Al139–F123": 1.81, "Al139–C141": 2.16}, "other_bonds_since_the_reactants": "Zr112–H133 formed, and O86–Zr112, O88–Zr112 and Zr106–F123 parted"}, {"state": "the saddle", "is": "a saddle", "energy_eV": 0.14, "lengths_Å": {"C141–Zr112": 2.34, "Al139–F123": 1.75, "Al139–C141": 2.76}, "angles_deg": {"Al139–C141–Zr112": 142, "C141–Al139–F123": 74}, "imaginary_wavenumber_per_cm": 144, "bonded_neighbours_Å": {"Zr112": "F118 2.13, F117 2.39, F102 2.64, O109 2.19, H133 2.22, C135 2.22, C141 2.34, C131 2.42", "F123": "Al139 1.75, Zr103 2.13", "Al139": "F123 1.75, C145 1.91, Cl140 2.08", "C141": "H144 1.09, H143 1.09, H142 1.09, Zr112 2.34"}, "bader_charges_e": {"Zr112": 2.44, "F123": -0.86, "Al139": 2.44, "C141": -0.44}, "gap_eV": {"r²SCAN+rVV10": 2.6, "HSE06-D3(BJ)": 3.48}, "dipole_e_Å": 0.55, "other_bonds_since_the_reactants": "Zr112–H133 formed, and O86–Zr112, O88–Zr112 and Zr106–F123 parted"}, {"state": "the path's end", "is": "a minimum", "energy_eV": -1.01, "lengths_Å": {"C141–Zr112": 2.19, "Al139–F123": 1.79, "Al139–C141": 3.39}, "bonded_neighbours_Å": {"Zr112": "O109 2.14, F118 2.16, C141 2.19, C135 2.20, C131 2.27, H133 2.33", "F123": "Al139 1.79, Zr103 2.20", "Al139": "F129 1.78, F123 1.79, C145 1.92, Cl140 2.11", "C141": "H144 1.09, H143 1.09, H142 1.10, Zr112 2.19"}, "bader_charges_e": {"Zr112": 2.39, "F123": -0.86, "Al139": 2.5, "C141": -0.52}, "gap_eV": {"r²SCAN+rVV10": 2.81, "HSE06-D3(BJ)": 3.74}, "dipole_e_Å": 0.54, "other_bonds_since_the_reactants": "O86–Zr103, Zr112–H133 and F129–Al139 formed, and O86–Zr112, O88–Zr112, F102–Zr112, Zr106–F123 and Zr112–F117 parted"}, {"state": "the surface after the step", "is": "a minimum", "lengths_Å": {"C141–Zr112": 2.19}, "stiff_vibrations_per_cm": [1410, 1419, 2980, 3063, 3085], "bonded_neighbours_Å": {"Zr112": "O109 2.11, F118 2.15, C141 2.19, C135 2.21, C131 2.26, H133 2.32", "C141": "H144 1.09, H143 1.10, H142 1.10, Zr112 2.19"}, "bader_charges_e": {"Zr112": 2.4, "C141": -0.53}, "gap_eV": {"r²SCAN+rVV10": 2.74, "HSE06-D3(BJ)": 3.67}, "band_edges_from_the_vacuum_eV": {"r²SCAN+rVV10": {"highest_filled": -6.93, "lowest_empty": -4.19}, "HSE06-D3(BJ)": {"highest_filled": -7.57, "lowest_empty": -3.9}}, "dipole_e_Å": 0.65, "other_bonds_since_the_reactants": "O86–Zr103 and Zr112–H133 formed, and O86–Zr112, O88–Zr112, F102–Zr112 and Zr112–F117 parted"}, {"state": "the leaving gas", "is": "a molecule of AlCH₃ClF", "lengths_Å": {"Al139–F123": 1.64}, "stiff_vibrations_per_cm": [1443, 1445, 3032, 3101, 3124], "bonded_neighbours_Å": {"F123": "Al139 1.64", "Al139": "F123 1.64, C145 1.92, Cl140 2.09"}, "bader_charges_e": {"F123": -0.89, "Al139": 2.44}, "homo_lumo_gap_eV": {"r²SCAN+rVV10": 6.89, "HSE06-D3(BJ)": 7.41}}]}, "structures": {"about": "Positions in Å of the reacting groups and the atoms that hold them, with the vacuum along +z. The minima and saddles are r²SCAN+rVV10's. The slab is periodic in its plane, so two bonded atoms may be printed a cell apart.", "the path's start": "Zr103 5.10 10.77 14.71; Zr112 5.55 14.51 15.21; F123 5.93 10.51 16.56; F129 5.10 7.47 16.94; Al139 5.64 10.34 18.49; Cl140 3.54 9.84 18.40; C141 5.85 12.20 19.06; H142 6.82 12.63 18.78; H143 5.05 12.83 18.68; H144 5.79 12.25 20.15; C145 6.92 9.01 19.08; H146 7.95 9.32 18.83; H147 6.88 8.93 20.17; H148 6.77 8.01 18.67", "the saddle": "Zr103 5.08 10.83 14.60; Zr112 5.46 14.47 16.10; F123 5.81 10.38 16.55; F129 5.18 7.81 16.93; Al139 5.40 10.14 18.23; Cl140 3.38 9.87 18.64; C141 5.32 12.87 17.80; H142 6.31 12.41 17.77; H143 4.50 12.20 17.53; H144 5.14 13.27 18.80; C145 6.93 9.83 19.34; H146 7.84 10.16 18.84; H147 6.85 10.34 20.30; H148 7.03 8.76 19.54", "the path's end": "Zr103 5.35 11.08 14.47; Zr112 5.35 13.98 16.86; F123 5.53 10.58 16.61; F129 5.30 7.92 16.89; Al139 5.29 9.38 17.91; Cl140 3.28 9.59 18.51; C141 5.47 12.69 18.62; H142 6.43 12.16 18.57; H143 4.66 11.96 18.66; H144 5.46 13.27 19.55; C145 6.78 9.34 19.13; H146 7.70 9.71 18.67; H147 6.59 9.93 20.03; H148 6.98 8.32 19.45"}, "notes_on_the_results": {"doubts": ["The path's start lies 0.81 eV above the adsorbed complex. No path up to it was converged, so a higher saddle may lie there.", "Intermediate 1 lies 0.53 eV above the path's start. No path up to it was converged, so a higher saddle may lie there.", "By the surface after the step, Zr112 has lost 4 further bonds and risen 1.6 Å. So this path also pulls that atom from its site, and says little about the step at a more open one.", "In the adsorbed complex, from which the barrier counts, the gas is bonded to Zr103 and F129 and not to the reacting site. In r²SCAN+rVV10 0.81 eV of that value is its move from there to the path's start."]}, "run_times": ["search for low forms with the learned potential PET-MAD and D3(BJ), 3 runs (135 to 141 atoms): 1,459 to 2,740 s each on 16 vCPUs (AMD EPYC, Intel Xeon).", "r²SCAN+rVV10 relaxation, with the learned potential PET-MAD choosing the steps, 14 runs (132 to 148 atoms): 43 to 260 s each on 16 vCPUs (AMD EPYC, Intel Xeon).", "r²SCAN+rVV10 single point, with a search for lower electronic states, 18 runs (132 to 148 atoms): 85 to 531 s each on 16 vCPUs (AMD EPYC, AMD EPYC 9755, Intel Xeon, Intel Xeon 6975P-C, Intel Xeon Platinum 8259CL).", "search for a molecule's low forms with the learned potential OrbMol-v2, 2 runs (7 to 10 atoms): 16 to 21 s each on 8 vCPUs (AMD EPYC).", "search for the step's paths with the learned potential PET-MAD and D3(BJ) (148 atoms): 10,118 s on 16 vCPUs (AMD EPYC).", "r²SCAN+rVV10 relaxation of a molecule in the DFT code, with the learned potential PET-MAD choosing the steps, 3 runs (7 to 10 atoms): 19 to 35 s each on 8 vCPUs (AMD EPYC).", "r²SCAN+rVV10 single point of a molecule in the DFT code, with a search for lower electronic states, 5 runs (7 to 10 atoms): 25 to 54 s each on 8 vCPUs (AMD EPYC, AMD EPYC 9755).", "r²SCAN+rVV10 search for saddles and their ends in the DFT code, with the learned potential PET-MAD choosing the steps (148 atoms): 1,312 s on 16 vCPUs (AMD EPYC).", "rev-vdW-DF2 single point of a molecule in the DFT code, with a search for lower electronic states, 4 runs (7 to 10 atoms): 18 to 79 s each on 8 vCPUs (AMD EPYC, Intel Xeon).", "RPBE single point of a molecule in the DFT code, with a search for lower electronic states, 4 runs (7 to 10 atoms): 11 to 36 s each on 8 vCPUs (AMD EPYC, Intel Xeon).", "HSE06-D3(BJ) single point of a molecule in the DFT code, with a search for lower electronic states, 4 runs (7 to 10 atoms): 32 to 90 s each on 8 vCPUs (AMD EPYC, Intel Xeon).", "ωB97M-V single point of a molecule in the DFT code, with a search for lower electronic states, 2 runs (7 to 10 atoms): 50 to 222 s each on 8 vCPUs (AMD EPYC, Intel Xeon).", "rev-vdW-DF2 single point, with a search for lower electronic states, 4 runs (132 to 141 atoms): 47 to 94 s each on 16 vCPUs (AMD EPYC, Intel Xeon 6975P-C).", "RPBE single point, with a search for lower electronic states, 4 runs (132 to 141 atoms): 34 to 131 s each on 16 vCPUs (AMD EPYC, Intel Xeon).", "HSE06-D3(BJ) single point, with a search for lower electronic states (138 atoms): 25 s on one H100.", "ωB97M-V single point, with a search for lower electronic states (138 atoms): 45 s on one H100.", "rev-vdW-DF2 single points on 4 structures in the DFT code, with a search for lower electronic states (148 atoms): 409 s on 16 vCPUs (Intel Xeon 6975P-C).", "RPBE single points on 4 structures in the DFT code, with a search for lower electronic states (148 atoms): 243 s on 16 vCPUs (Intel Xeon).", "HSE06-D3(BJ) single points on 4 structures in the DFT code, with a search for lower electronic states (148 atoms): 86 s on one H100.", "ωB97M-V single points on 4 structures in the DFT code, with a search for lower electronic states (148 atoms): 215 s on one H100.", "r²SCAN+rVV10 force constants by finite differences in the DFT code, 5 runs (138 to 148 atoms): 388 to 2,318 s each on 16 vCPUs (AMD EPYC, AMD EPYC 9755, Intel Xeon, Intel Xeon 6975P-C).", "r²SCAN+rVV10 force constants by finite differences in the DFT code, 2 runs (7 to 10 atoms): 241 to 538 s each on 8 vCPUs (AMD EPYC, Intel Xeon).", "search for bound states with the learned potential PET-MAD and D3(BJ) (148 atoms): 604 s on 16 vCPUs (AMD EPYC).", "HSE06-D3(BJ) single point, with a search for lower electronic states, 3 runs (132 to 141 atoms): 19 to 25 s each on one H200.", "ωB97M-V single point, with a search for lower electronic states, 3 runs (132 to 141 atoms): 46 to 54 s each on one H200.", "r²SCAN+rVV10 relaxation of a molecule in the DFT code, with the learned potential OrbMol-v2 choosing the steps, 2 runs (7 to 10 atoms): 19 to 20 s each on 16 vCPUs (AMD EPYC).", "a run of the DFT code that needed more memory, 2 runs (7 to 10 atoms): 33 to 47 s each on 8 vCPUs (AMD EPYC).", "ωB97M-V single point of a molecule in the DFT code, with a search for lower electronic states, 2 runs (7 to 10 atoms): 16 to 17 s each on one H200."]}